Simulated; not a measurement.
{"formula": "InGa3O6", "space_group": "P-1", "property": "point defect", "of": {"defect": "interstitial H"}, "method": {"name": "DD-RSH-CAM supercell at one k-point, with the atoms held where r²SCAN left them after a search in PBEsol, and corrected for its size", "program": "VASP 6.6.1, with our DFT code for the band gap and the permittivities, and pydefect 0.10.1 for the correction", "known_error": "Hydrogen's levels were 0.13 eV from measured ones on average in eight semiconductors, though in wide gaps it came out deep where a shallow state is also seen."}, "notes": ["Charges from +1 to −1 were calculated, in a supercell of 80 atoms whose images lie 9.7 Å apart. There, at one mean-value k-point, away from Γ, VASP relaxed eleven defect structures with PBEsol, and then, with r²SCAN, the best at each charge that the defect held. A relaxation stops, often at its first step in the second functional, once it is predicted to gain under 4 meV more in the first or 8 meV in the second, and that gain is counted. One that runs out of steps may have up to 50 meV left. The size correction (after Kumagai and Oba) uses a static permittivity of 9.4 to 12.1 by axis.", "Only its likeliest places were calculated, so a lower one may have been missed. Only the nearest neighbours are listed, so longer bonds may be left out.", "The remaining notes are on the crystal's structure and ground state.", "The gap in r²SCAN is typically 20 to 30% too narrow, by our tests."], "caution": "Some of these results are doubtful; see the notes after them.", "structure": {"cell": {"a": 6.289, "b": 6.498, "c": 6.677, "alpha": 72, "beta": 61.95, "gamma": 75.79}, "sites": [["In", "2i", 0.0768, 0.3118, 0.195], ["Ga", "2i", 0.1081, 0.1729, 0.7089], ["Ga", "2i", 0.4052, 0.8117, 0.2941], ["Ga", "2i", 0.4222, 0.6883, 0.8169], ["O", "2i", 0.0628, 0.6664, 0.0614], ["O", "2i", 0.1295, 0.9665, 0.2635], ["O", "2i", 0.2392, 0.3233, 0.4042], ["O", "2i", 0.3013, 0.6778, 0.6035], ["O", "2i", 0.3683, 0.0101, 0.7688], ["O", "2i", 0.4555, 0.3527, 0.9321]], "relaxed_in": "r²SCAN", "starting_structure": "an ordered model of a disordered alloy, made by putting other elements into a structure from the Materials Project or the Crystallography Open Database and relaxing it with the learned potential PET-OMat"}, "values": {"host_band_gap_eV": 5.22, "stable_charges": [1, 0], "transition_levels": [{"charges": "+1/0", "above_valence_band_eV": 5.19, "below_conduction_band_eV": 0.03, "kind": "shallow donor"}]}, "ground_state": {"method": "r²SCAN", "program": "our DFT code", "energy_above_hull_meV_per_atom": 12, "magnetic_order": "none"}, "notes_on_the_results": {"notes": ["VASP then ran DD-RSH-CAM on three of the defect's structures and on the perfect cell, with the atoms held. Those are the states that were stable in r²SCAN or might become so, and the hybrid hasn't tested any other charge. The valence-band top is the perfect cell's highest level, moved by r²SCAN's step from its k-point to the true top, and the gap of 5.2 eV is DD-RSH-CAM's by our DFT code. DD-RSH-CAM's share of exact exchange falls from 100% at short range to 26% at long range, which is the inverse of the crystal's electronic permittivity, and is half way between at 0.3 Å.", "As the Fermi level rises through the gap, the defect's charge goes from +1 to 0. (+1/0) is shallow: no deeper state of its electron was found, and a hydrogen-like model with a calculated band mass of 0.25 free-electron masses binds it by roughly 0.03 eV. No negative state was found to be stable in the gap (though the crossing (+1/−1) lies only 0.35 eV inside the conduction band).", "Counting from the valence-band top, the study from r²SCAN's energies, in HSE06's gap of 3.8 eV, has (+1/0) shallow, about 0.03 eV from the conduction-band bottom by a hydrogen-like model.", "At a charge of +1, it has 1 O at 0.98 Å.", "In DD-RSH-CAM some of the charge is in a band at a charge of 0, so that state is left out.", "These further numbers aren't settled. A state at a charge of 0 isn't counted, since some of the charge is in a band. If it is counted, then by DD-RSH-CAM's own states, at +1, 0 and −1, (+1/0) lies 0.57 eV inside the conduction band. The energy of so spread an electron depends on the cell. At its one k-point, the perfect crystal's lowest empty level lies 1.02 eV above the conduction-band bottom, and the electron gains up to 0.48 eV by exchange with itself.", "A shallow level's depth isn't the hybrid's own, since the model takes its mass and permittivity from the study in r²SCAN. In our tests on nine oxides of Zn, Cd or main-group metals, DD-RSH-CAM's gap was always wider than the measured one, by 0.7 eV on average. So this gap may be too wide, and levels may lie nearer one edge or both than is given."]}, "run_times": {"this_property": ["Our DFT code, r²SCAN DFPT permittivity and Born charges with their ground state (20 atoms, 80 k-points, 80-point k-mesh for the density and further k-points of its own for the field's response): 96 s on 16 vCPUs (AMD EPYC).", "Our DFT code, RPA@r²SCAN dielectric matrix at one q-point with its ground state (20 atoms, 4 k-points, 949 empty bands, 150 eV screening cutoff): 23 s on 16 vCPUs (AMD EPYC).", "Our DFT code, DD-RSH-CAM single point (20 atoms, 48 k-points): 2.4 min on 16 vCPUs (AMD EPYC).", "Our DFT code, DD-RSH-CAM's screened stand-in single point with band energies (20 atoms, 48 k-points, bands at 3 k-points): 2.6 min on 16 vCPUs (AMD EPYC).", "Our DFT code, r²SCAN single point (20 atoms, 48 k-points): 10 s on 4 vCPUs (AMD EPYC).", "Our DFT code, HSE06 single point with band energies (20 atoms, 48 k-points, bands at 3 k-points): 2.9 min on 16 vCPUs (AMD EPYC).", "Our DFT code, r²SCAN single point with band energies (20 atoms, 100 k-points, bands at 4 k-points): 9 s on 16 vCPUs (AMD EPYC).", "Our DFT code, r²SCAN DFPT Γ-point phonons, permittivity and Born charges with their ground state (20 atoms, 80 k-points, 80-point k-mesh for the density and further k-points of its own for the field's response): 2.5 min on 16 vCPUs (AMD EPYC).", "pydefect, finite-size charge corrections, 13 runs: 2 to 3 s each on 4 vCPUs, summing to 34 s.", "Its runs, timed or not, include those on the perfect crystal, and the semilocal search for the defect's structures."]}}